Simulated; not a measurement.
{"formula": "Na5CuF8", "space_group": "Cmmm", "property": "effective masses", "method": {"name": "r²SCAN without spin–orbit coupling or phonons, as the bare bands' conductivity masses, averaged over each edge's carriers at 300 K", "program": "The DFT code and BoltzTraP2 26.3.1"}, "notes": ["A carrier's mass is the harmonic mean over directions.", "The distance to the next band is the least at one k-point, among the states within 0.1 eV of the edge.", "A density-of-states mass is that of one band with both spins which would hold as many carriers.", "The moments are held in their order, which a real crystal may have lost at 300 K. Another order, even of nearly the same energy, can halve or double a heavy mass.", "Values are capped at 50 mₑ. A heavier mass is only rough, and the interpolation's noise can make it far too light.", "Coordinates of k are in the reciprocal axes of the conventional cell.", "The remaining notes are on the crystal's structure and ground state.", "r²SCAN can choose the wrong magnetic order, or give one to a crystal that really has none."], "caution": "Some of these results are doubtful; see the notes after them.", "structure": {"cell": {"a": 6.486, "b": 9.132, "c": 6.491}, "sites": [["Na", "2a", 0, 0, 0], ["Na", "8m", 0.25, 0.25, 0.2429], ["Cu", "2d", 0, 0, 0.5], ["F", "4i", 0, 0.2393, 0], ["F", "4j", 0, 0.2091, 0.5], ["F", "8o", 0.2022, 0, 0.2902]], "relaxed_in": "r²SCAN", "starting_structure": "a calculated one, made by putting other elements into a structure from the Materials Project or the Crystallography Open Database and relaxing it with the learned potential PET-OMat"}, "values": {"electron_mass_mₑ": "over 50", "electron_masses_by_direction_mₑ": {"along b": 43, "along a": 44, "along c": "over 50"}, "electron_density_of_states_mass_mₑ": 12, "effective_density_of_conduction_states_at_300_K_per_cm3": 1e+21, "conduction_bottom_at": "zone-boundary point k = (0, 1, 0)", "distance_to_the_next_conduction_band_of_its_spin_eV": 0.11, "distance_to_the_conduction_bottom_of_the_other_spin_eV": 4.81, "hole_mass_mₑ": "over 50", "hole_masses_by_direction_mₑ": {"along c": 32, "along a": 39, "along b": "over 50"}, "hole_density_of_states_mass_mₑ": 15, "effective_density_of_valence_states_at_300_K_per_cm3": 1.4e+21, "valence_top_at": "Γ", "distance_to_the_next_valence_band_of_its_spin_eV": 0.2, "distance_to_the_valence_top_of_the_other_spin_eV": 0.25}, "ground_state": {"method": "r²SCAN", "program": "dft", "energy_above_hull_meV_per_atom": 31, "magnetic_order": "ferromagnetic", "kind_of_order_is_decided_in_this_method": false}, "notes_on_the_results": {"notes": ["Electrons, whose edge lies at the zone-boundary point k = (0, 1, 0): 43.2 mₑ along b, 44.2 along a and 76 along c, with a harmonic mean of 51. Their density-of-states mass, that of one band with both spins which would hold as many carriers as all their valleys do, is 11.7 mₑ. At the edge's own wavevector, the next band of its spin lies 0.29 eV higher. Among the states within 0.1 eV of the edge, that vertical distance falls to about 0.11 eV. The other spin's edge lies about 4.81 eV higher.", "Holes, whose edge lies at Γ: 31.5 mₑ along c, 38.9 along a and 590 along b, with a harmonic mean of 51. Their density-of-states mass, that of one band with both spins which would hold as many carriers as all their valleys do, is 14.6 mₑ. At the edge's own wavevector, the next band of its spin lies 0.28 eV lower. Among the states within 0.1 eV of the edge, that vertical distance falls to about 0.20 eV. The other spin's edge lies about 0.25 eV lower.", "HSE06 puts the valence top at zone-boundary point k = (0, 0, 0.5), so the holes' masses may differ from these.", "The gap of these bands, 2.04 eV, is well under HSE06's, 3.97, but HSE06 can overstate the gaps of such compounds, so either may be the nearer.", "The remaining notes are on the crystal's structure and ground state.", "Learned potentials relaxed some other structures of this formula and put them higher, and DFT didn't calculate them, so one may still be lower.", "The magnetic order is undecided, since the lowest states are too close to rank with confidence.", "Without a U, the gap in r²SCAN of a compound with moments on an open d shell can be several times too narrow."], "on_the_method": {"known_error": "We have no test on magnets or on bands as narrow as its electrons' and holes', whose masses depend strongly on the functional, and whose real carriers often hop as small polarons."}}, "run_times": {"this_property": ["r²SCAN single point with band energies, 4 runs (14 atoms, 192 k-points, spin-polarised): from 12 s (bands at 46 k-points) to 50 s (bands at 320 k-points) on 16 vCPUs (Intel Xeon), summing to 1.9 min.", "BoltzTraP2, band interpolation and Boltzmann transport (14 atoms, 12 bands, 74 irreducible k-points): 5 s on 4 vCPUs (AMD EPYC).", "Together these used 30 vCPU-minutes."]}}